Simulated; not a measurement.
{"material": "amorphous SiO₂/largely crystalline HfO₂ with an oxide layer of 75% Sn and 25% Tc", "family": "dipole layers between amorphous silica and largely crystalline hafnia", "design": {"dopant": "Tc", "codopant": "Sn", "share": 75}, "added_cations_1e14_per_cm2": {"Sn": 5.44, "Tc": 1.81}, "method": "Learned potentials made this structure. NEP89 quenched the two films, and PET-MAD relaxed them, and then, with every mass set to 25 u, melted the middle of the stack at 5000 K, held it at 3200 K for 4.5 ps, cooled it to 1400 K in 9 ps and then to 100 K, and relaxed it. r²SCAN at 500 eV (PAW, Γ point, dipole correction) then relaxed it for up to 12 steps, towards 0.12 eV/Å. Atoms tagged 0 stayed where the potentials put them, and those tagged 2 moved as one body. The undoped stacks' and crystalline oxides' values were calculated beforehand in the DFT code, with the same PAW files. A threshold shift is the vacuum step of a blank, which is the same stack with a layer of HfO₂, less this stack's. In trials with Tc alone, no chain of bonds joined the silica to the hafnia in 8 of 11 cells. The shift of such a cell is that of two separate faces with the oxide between them, and not of a bonded gate stack.", "check_against_measurements": "This method missed its check: for six elements, differences between mean shifts were 0.32 V off, where 0.25 was allowed and predicting no change gives 0.44. That supports a large change's direction, and not its size. The other quantities are unchecked. No measured shift was compared for Sn. No measured shift was compared for Tc.", "limits": "There is no silicon channel, gate metal or fixed charge, and the layer was put at the interface by hand. The potentials have no explicit long-range electrostatics. PET-MAD's energies favour large dipoles more than r²SCAN's do, so it probably exaggerates differences between layers. The slab's free faces can set its gap. The melt's height is fixed by an assumed volume for each oxide, which the added thickness mostly repeats.", "note": "This is one small glass. Its step scatters from glass to glass by 0.6 to 1.2 V, depending on the layer, so only the mean of many is a prediction. A state's shares are as the DFT code divides it among the atoms, and another division would give other shares.", "zero_of_the_shifts": "The blank only adds HfO₂ to HfO₂, which should shift nothing, yet its vacuum step lies 0.26 ± 0.05 V from that of the stack with no layer, for an unknown cause. So the zero of these shifts is unsure by about that much, and those from the blank were mostly more negative than the measured ones.", "threshold_shift_of_all_cells_V": {"mean": 0.016, "standard_error": 0.079, "cells": 110, "mean_from_the_stack_with_no_layer": 0.303}, "r2SCAN": {"vacuum_step_hafnia_less_silica_eV": 1.188, "slab_gap_eV": 1.268, "highest_filled_state_shares": {"O": 0.96, "Si": 0.0, "Hf": 0.04, "Sn": 0.0, "Tc": 0.0}, "lowest_empty_state_shares": {"O": 0.49, "Si": 0.0, "Hf": 0.01, "Sn": 0.03, "Tc": 0.47}, "threshold_shift_V": -3.013, "largest_force_left_eV_per_angstrom": 0.067, "dopants": {"Sn": {"effective_coordination_number": 4.45, "oxygen_bond_angstrom": 1.99, "share_of_its_oxygens_on_Si": 0.39, "share_of_its_oxygens_on_Hf": 0.35}, "Tc": {"effective_coordination_number": 3.94, "oxygen_bond_angstrom": 1.72, "share_of_its_oxygens_on_Si": 0.0, "share_of_its_oxygens_on_Hf": 0.38}}, "Si_O_Si_bridges": 41, "oxygens_on_one_Si": 13, "O_O_bonds": 0}, "structure_from_the_learned_potentials": {"cell_angstrom": [10.5, 10.5, 30.0], "elements": "O Si O O O O O O Si Si O O O Si O O O Si O O Si O O O Si Si O Si Si Si Si O O O O O O Si Si O Si O Si O O O O O Si Si O O O Si O O O Si O O Si O Si O O Si Si O O O O O Hf O O O Hf O O O O O O O O O Hf O Hf O O O O O O O Hf O O O O O Hf O Hf O O O Hf O Hf Hf Hf O O O Hf O Hf Hf O O O Hf Hf O Hf O Hf O O Hf O O O Hf O Hf Hf Hf O Hf O O Sn O Tc Sn O Sn O O O O O O Sn O O O O O O O Sn O O Tc O Sn O", "tags": "110000110001111101010001101100011000100010010101110001001001010101101000212111222211222212122122111221111212222212121111211221222122111112122111111111111111111111111111111", "positions_angstrom": [[7.525, 3.741, 11.586], [0.449, 1.513, 8.933], [7.84, 9.416, 5.624], [8.157, 5.403, 7.414], [1.144, 0.239, 5.871], [3.814, 4.537, 5.612], [6.831, 8.772, 10.179], [7.104, 0.857, 9.459], [5.002, 1.686, 6.147], [2.759, 5.348, 6.574], [5.724, 2.92, 5.401], [1.257, 0.168, 14.959], [4.79, 0.0, 10.147], [1.181, 0.064, 13.357], [7.682, 6.291, 10.51], [7.264, 0.01, 16.798], [7.448, 3.324, 8.922], [8.43, 4.988, 11.144], [1.737, 1.59, 7.993], [5.592, 4.867, 16.394], [8.158, 5.497, 5.786], [0.932, 2.723, 5.673], [3.029, 6.828, 5.993], [9.396, 4.654, 9.841], [9.969, 8.562, 11.839], [9.995, 9.21, 8.677], [9.926, 8.783, 10.202], [1.606, 2.456, 11.527], [6.322, 9.556, 6.19], [4.019, 7.942, 6.608], [8.679, 4.283, 8.464], [5.08, 5.64, 10.025], [9.313, 5.44, 12.375], [1.177, 5.092, 6.473], [6.14, 9.698, 7.808], [0.122, 8.522, 5.628], [1.643, 4.246, 19.274], [4.744, 5.787, 8.47], [5.435, 4.437, 5.855], [9.903, 0.354, 8.726], [7.209, 7.638, 11.277], [5.652, 0.36, 5.53], [0.051, 3.935, 6.251], [4.968, 4.68, 12.572], [9.838, 3.474, 7.646], [5.231, 2.622, 10.115], [8.956, 8.503, 7.664], [7.565, 2.847, 17.62], [4.826, 5.999, 11.632], [6.319, 2.213, 9.004], [4.578, 7.365, 8.045], [5.369, 8.294, 5.777], [9.338, 4.465, 5.297], [6.162, 6.055, 17.337], [8.583, 6.984, 5.386], [2.973, 9.179, 6.518], [0.451, 2.191, 10.326], [1.333, 9.26, 6.475], [5.412, 1.902, 7.692], [2.915, 1.763, 10.884], [9.041, 8.372, 6.042], [5.135, 1.546, 12.425], [1.845, 1.586, 6.374], [10.322, 9.886, 12.705], [5.596, 4.886, 7.418], [4.493, 1.42, 10.949], [6.182, 10.008, 9.406], [3.397, 1.702, 5.964], [3.38, 6.696, 11.766], [3.217, 5.222, 8.157], [0.969, 8.95, 8.032], [6.674, 5.241, 5.157], [6.452, 7.774, 24.417], [9.238, 7.548, 16.111], [10.409, 6.036, 24.79], [4.001, 5.701, 21.054], [8.03, 5.998, 19.335], [9.287, 2.535, 21.188], [2.35, 9.532, 24.838], [5.155, 9.523, 24.787], [2.669, 4.277, 23.014], [10.45, 4.288, 22.827], [3.896, 9.658, 21.179], [1.211, 2.439, 20.933], [2.351, 6.026, 24.832], [7.925, 0.778, 23.026], [6.451, 0.775, 24.414], [7.597, 9.528, 24.843], [2.659, 2.452, 19.522], [10.456, 0.779, 22.83], [3.168, 5.779, 17.28], [10.401, 2.539, 24.781], [2.675, 0.777, 23.022], [4.785, 2.187, 16.131], [5.206, 7.769, 22.829], [7.928, 7.782, 23.033], [1.6, 0.673, 16.867], [6.353, 2.278, 20.245], [1.38, 0.768, 18.991], [5.198, 4.274, 22.821], [2.345, 2.531, 24.832], [0.075, 2.263, 16.333], [3.624, 7.759, 16.708], [9.234, 6.155, 21.129], [2.846, 9.647, 19.479], [10.458, 7.793, 22.838], [1.812, 6.19, 14.102], [7.922, 4.283, 23.02], [3.789, 6.026, 23.304], [7.592, 2.528, 24.832], [9.04, 6.032, 23.317], [1.201, 4.28, 24.41], [2.855, 5.879, 19.438], [5.204, 0.77, 22.826], [6.45, 9.891, 19.852], [5.154, 6.019, 24.782], [5.32, 4.202, 20.623], [3.978, 0.847, 19.218], [10.338, 7.864, 20.708], [0.236, 4.373, 20.718], [5.15, 2.527, 24.779], [1.269, 6.249, 20.742], [10.394, 9.751, 17.329], [1.207, 7.782, 24.42], [1.202, 0.781, 24.415], [3.82, 8.042, 14.797], [3.791, 9.527, 23.309], [7.597, 6.025, 24.841], [9.035, 2.532, 23.307], [2.433, 3.74, 15.241], [10.407, 9.54, 24.801], [3.786, 2.528, 23.303], [4.132, 3.922, 18.938], [9.024, 0.89, 19.224], [8.652, 8.085, 19.125], [8.116, 2.811, 19.487], [7.271, 4.512, 20.474], [6.447, 4.276, 24.409], [10.488, 0.736, 20.691], [9.044, 9.532, 23.321], [2.676, 7.78, 23.025], [5.28, 0.654, 20.734], [2.892, 9.715, 17.269], [0.366, 7.148, 18.546], [7.879, 9.866, 18.563], [9.41, 4.424, 19.178], [0.029, 8.014, 17.053], [6.698, 1.854, 16.216], [7.222, 2.501, 14.407], [6.188, 3.167, 12.904], [1.64, 4.028, 11.742], [1.172, 1.61, 12.812], [5.924, 5.903, 18.994], [2.485, 2.439, 17.397], [1.411, 7.797, 16.085], [2.409, 9.687, 12.758], [0.698, 5.454, 12.729], [0.423, 4.991, 16.74], [10.406, 4.054, 14.22], [3.994, 2.576, 21.182], [3.193, 7.787, 18.887], [8.43, 8.179, 12.198], [0.648, 7.466, 12.109], [9.298, 9.572, 21.25], [2.672, 7.788, 13.261], [5.551, 7.509, 16.964], [5.905, 7.159, 12.097], [0.744, 3.734, 15.691], [7.781, 5.977, 17.372], [3.935, 3.864, 16.83], [1.184, 9.378, 20.564]]}, "structure_after_r2SCAN": {"cell_angstrom": [10.5, 10.5, 30.0], "elements": "O Si O O O O O O Si Si O O O Si O O O Si O O Si O O O Si Si O Si Si Si Si O O O O O O Si Si O Si O Si O O O O O Si Si O O O Si O O O Si O O Si O Si O O Si Si O O O O O Hf O O O Hf O O O O O O O O O Hf O Hf O O O O O O O Hf O O O O O Hf O Hf O O O Hf O Hf Hf Hf O O O Hf O Hf Hf O O O Hf Hf O Hf O Hf O O Hf O O O Hf O Hf Hf Hf O Hf O O Sn O Tc Sn O Sn O O O O O O Sn O O O O O O O Sn O O Tc O Sn O", "tags": "110000110001111101010001101100011000100010010101110001001001010101101000212111222211222212122122111221111212222212121111211221222122111112122111111111111111111111111111111", "positions_angstrom": [[7.428, 3.882, 11.579], [0.431, 1.534, 8.92], [7.84, 9.416, 5.624], [8.157, 5.403, 7.414], [1.144, 0.239, 5.871], [3.814, 4.537, 5.612], [6.724, 8.808, 10.206], [7.07, 0.871, 9.472], [5.002, 1.686, 6.147], [2.759, 5.348, 6.574], [5.724, 2.92, 5.401], [1.225, 0.222, 14.851], [4.72, 0.08, 10.088], [1.156, 0.17, 13.258], [7.723, 6.4, 10.461], [7.112, 0.126, 16.797], [7.448, 3.324, 8.922], [8.403, 5.074, 11.133], [1.737, 1.59, 7.993], [5.485, 5.073, 16.25], [8.158, 5.497, 5.786], [0.932, 2.723, 5.673], [3.029, 6.828, 5.993], [9.365, 4.684, 9.839], [9.93, 8.65, 11.84], [9.995, 9.21, 8.677], [9.914, 8.765, 10.187], [1.566, 2.575, 11.461], [6.322, 9.556, 6.19], [4.019, 7.942, 6.608], [8.679, 4.283, 8.464], [5.1, 5.668, 10.014], [9.295, 5.529, 12.353], [1.177, 5.092, 6.473], [6.14, 9.698, 7.808], [0.122, 8.522, 5.628], [1.488, 4.432, 19.218], [4.744, 5.787, 8.47], [5.435, 4.437, 5.855], [9.903, 0.354, 8.726], [7.192, 7.69, 11.284], [5.652, 0.36, 5.53], [0.051, 3.935, 6.251], [4.829, 4.733, 12.53], [9.838, 3.474, 7.646], [5.198, 2.685, 10.07], [8.956, 8.503, 7.664], [7.454, 3.036, 17.516], [4.795, 6.067, 11.606], [6.306, 2.232, 9.008], [4.578, 7.365, 8.045], [5.369, 8.294, 5.777], [9.338, 4.465, 5.297], [6.055, 6.25, 17.216], [8.583, 6.984, 5.386], [2.973, 9.179, 6.518], [0.398, 2.259, 10.282], [1.333, 9.26, 6.475], [5.412, 1.902, 7.692], [2.857, 1.875, 10.779], [9.041, 8.372, 6.042], [5.044, 1.636, 12.375], [1.845, 1.586, 6.374], [10.278, 10.028, 12.605], [5.596, 4.886, 7.418], [4.422, 1.5, 10.9], [6.123, 10.043, 9.408], [3.397, 1.702, 5.964], [3.42, 6.896, 11.636], [3.217, 5.222, 8.157], [0.969, 8.95, 8.032], [6.674, 5.241, 5.157], [6.275, 7.964, 24.336], [9.135, 7.708, 15.79], [10.231, 6.226, 24.709], [3.83, 5.877, 20.946], [7.879, 6.156, 19.24], [9.12, 2.712, 21.091], [2.173, 9.722, 24.756], [4.978, 9.713, 24.706], [2.492, 4.466, 22.932], [10.272, 4.477, 22.746], [3.689, 9.86, 21.081], [1.049, 2.611, 20.847], [2.174, 6.216, 24.75], [7.747, 0.967, 22.945], [6.273, 0.965, 24.332], [7.419, 9.718, 24.762], [2.472, 2.632, 19.428], [10.278, 0.969, 22.749], [3.054, 5.959, 17.182], [10.224, 2.729, 24.7], [2.497, 0.967, 22.941], [4.665, 2.336, 16.132], [5.028, 7.959, 22.747], [7.75, 7.972, 22.951], [1.462, 0.792, 16.776], [6.161, 2.457, 20.112], [1.218, 0.951, 18.874], [5.021, 4.463, 22.74], [2.167, 2.721, 24.751], [-0.044, 2.264, 16.157], [3.503, 7.937, 16.62], [9.074, 6.304, 21.046], [2.675, 9.817, 19.389], [10.28, 7.983, 22.756], [1.962, 6.234, 13.977], [7.744, 4.473, 22.939], [3.612, 6.216, 23.223], [7.415, 2.718, 24.751], [8.862, 6.222, 23.235], [1.024, 4.47, 24.329], [2.698, 6.064, 19.342], [5.027, 0.96, 22.744], [6.24, 10.073, 19.804], [4.977, 6.209, 24.701], [5.154, 4.369, 20.543], [3.794, 1.036, 19.104], [10.128, 8.053, 20.665], [0.058, 4.569, 20.636], [4.972, 2.717, 24.698], [1.073, 6.485, 20.56], [10.3, 9.869, 17.162], [1.03, 7.972, 24.339], [1.024, 0.97, 24.334], [3.767, 8.253, 14.699], [3.613, 9.717, 23.228], [7.42, 6.214, 24.76], [8.857, 2.722, 23.226], [2.448, 3.901, 15.113], [10.229, 9.73, 24.72], [3.608, 2.717, 23.221], [3.971, 4.071, 18.832], [8.861, 1.05, 19.138], [8.455, 8.237, 19.156], [7.948, 2.978, 19.413], [7.104, 4.674, 20.391], [6.27, 4.466, 24.328], [10.321, 0.917, 20.614], [8.866, 9.722, 23.24], [2.498, 7.969, 22.944], [5.072, 0.865, 20.657], [2.786, 9.882, 17.163], [0.059, 7.253, 18.243], [7.709, 10.005, 18.579], [9.251, 4.581, 19.092], [-0.093, 8.147, 16.774], [6.57, 1.955, 16.204], [7.091, 2.556, 14.371], [6.086, 3.259, 12.889], [1.571, 4.15, 11.636], [1.172, 1.728, 12.751], [5.783, 6.046, 18.854], [2.218, 2.696, 17.221], [1.34, 7.894, 15.878], [2.358, 9.799, 12.599], [0.672, 5.509, 12.772], [0.412, 4.957, 16.752], [10.471, 4.136, 14.192], [3.81, 2.755, 21.085], [2.991, 7.964, 18.766], [8.386, 8.291, 12.192], [0.588, 7.562, 12.186], [9.119, 9.786, 21.171], [2.655, 7.915, 13.164], [5.425, 7.707, 16.877], [5.946, 7.123, 12.123], [0.784, 3.738, 15.69], [7.672, 6.218, 17.266], [3.851, 4.062, 16.744], [0.974, 9.538, 20.397]]}, "run_times": ["melt and quench of 2 cells with the learned potential PET-MAD, 64 runs (171 atoms): 4,347 to 7,940 s each on 4 vCPUs (AMD EPYC).", "r²SCAN relaxation, 126 runs (171 atoms): 133 to 1,594 s each on 16 vCPUs (AMD EPYC, Intel Xeon).", "HSE06 single point, 4 runs (171 atoms): 742 to 1,314 s each on 16 vCPUs (AMD EPYC)."]}